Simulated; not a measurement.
{"formula": "TaSi", "space_group": "P2_13", "property": "optical response and colour of a metal", "method": {"name": "r²SCAN", "program": "dft", "known_error": "In our tests on 21 metals, its reflectance near 633 nm missed the measured one by 4 percentage points in the median, but by 19 to 28 in copper, TiN and AuAl₂, and in an earlier test by 38 in VN."}, "notes": ["The spectrum is that of independent particles, without local fields or spin–orbit coupling. The free electrons' damping isn't calculated, but taken as 0.1 eV. The transitions between bands are smeared by 0.1 eV, and their lifetimes, which would smooth peaks and dips, are left out.", "A reflectance is a flat surface's at normal incidence, and the colour is that of its mirror reflection in daylight. They and ε are means over polarisations. The film is free-standing and has that mean ε, and the sunlight is AM1.5G. The sphere is far smaller than the wavelength, and a value for a range is a mean over photon energy.", "The lowest plasmon is taken as the first energy at which ε₁ rises through zero with an ε₂ under 2, or under 5 if that zero is sharp. The strongest peak of energy loss can lie far higher. Over 8 eV ε₁ often grazes zero, so the plasmon can be many eV wide, and another zero could have counted. Its energy hasn't been tested against measurement."], "values": {"unscreened_plasma_energy_of_free_electrons_eV": 4.41, "lowest_plasmon_eV": 20.53, "interband_onset_eV": null, "reflectance_percent": {"450 nm": 46, "550 nm": 49, "633 nm": 50, "650 nm": 50}, "permittivity_at_633_nm": {"ε1": 5.4, "ε2": 20}, "interband_ε2": {"0.5 eV": 39, "0.75 eV": 34, "1 eV": 26, "1.25 eV": 24, "1.5 eV": 23, "2 eV": 19, "3 eV": 14, "5 eV": 12}, "colour_CIELAB": {"L*": 76, "a*": -1, "b*": 3, "C*": 4}, "sunlight_absorbed_by_an_opaque_piece_percent": 47, "daylight_through_a_10_nm_film_percent": 23, "absorption_of_a_small_sphere_in_water_um2_per_um3": {"400 to 700 nm": 13, "700 to 1350 nm": 5.4}, "mean_interband_ε2_from_800_to_2500_nm": 30}, "structure": {"cell": {"a": 5.016}, "sites": [["Ta", "4a", 0.1105, 0.1105, 0.1105], ["Si", "4a", 0.4032, 0.4032, 0.4032]], "relaxed_in": "r²SCAN", "starting_structure": "a calculated one from the Open Quantum Materials Database"}, "ground_state": {"method": "r²SCAN", "program": "dft", "energy_above_hull_meV_per_atom": 118, "magnetic_order": "none"}, "notes_on_the_results": {"notes": ["The mean ε₁ first rises through zero at 0.97 eV, but with an ε₂ of 28 that is too damped to count as a plasmon. The lowest zero that is sharp, or has little loss, is the plasmon at 20.53 eV.", "Up to 8 eV, the mean ε₂ of the transitions between bands has local peaks of 51 at 0.6 eV and 14 at 7.0 eV. It is already over 1 at 0.3 eV, the lowest energy that is looked at, so no onset is given. A clear window, in which it stays under 1 just above the plasmon, is looked for only where the plasmon lies under 5 eV.", "The absorption of a small sphere of it in water has no strong, clear peak between 0.5 and 5 eV, but rises to 32 μm² per μm³ by 5 eV. The sphere's plasmon needs ε₁ near −3.5 and a small ε₂."]}, "run_times": {"this_property": ["r²SCAN single point with independent-particle optics (8 atoms, 432 k-points, 94 bands, k·p interpolation between the k-points): 39 s on 4 vCPUs (AMD EPYC)."]}}